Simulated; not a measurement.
{"formula": "Cu4AgAl3", "space_group": "Pmma", "property": "relaxed structure and formation energy", "method": {"name": "r²SCAN", "program": "dft", "known_error": "On alloys and other crystals with few anions or none in our tests, it missed measured formation enthalpies by 0.05 eV per atom and volumes by 1.5% on average. Its competing phases and elements may have used any of our builds. Put on one zero, their energies agreed within 0.13 meV per atom in nine of ten, but about one magnetic run in fifty ended in another state."}, "notes": ["DFT took every step of the relaxation. No distortion of lower symmetry was looked for, except any that an order of spins or orbitals brings, so the crystal may be unstable against one.", "The hull is built from a list of measured and predicted phases of these elements, in the same method. Most of those were relaxed by a learned potential and then loosely by DFT, which in a few left the potential's cell as it was.", "In our tests the cohesive energies of 22 transition metals missed by 0.4 eV per atom on average, and a compound carries its elements' errors in proportion.", "The states at the Fermi level are averaged over about 0.1 eV.", "A label such as Cu1 counts that element's sites, in the structure's order.", "The formation energy is relative to fcc Cu, fcc Ag and fcc Al.", "Our list of phases has no other structure of this formula, so none was compared."], "values": {"formation_energy_eV_per_atom": -0.162, "energy_above_hull_meV_per_atom": 45, "cohesive_energy_eV_per_atom": 3.81, "band_gap_eV": 0.0, "states_at_fermi_level_per_eV_per_atom": 0.22, "unenhanced_sommerfeld_coefficient_mJ_per_K2_per_mol_of_atoms": 0.52, "density_g_per_cm3": 6.92, "volume_Å3_per_atom": 13.29, "magnetic_order": "none", "dimensions_of_bonding": 3, "is_polar": false, "nearest_neighbours_Å": {"Cu–Al": 2.54, "Cu–Ag": 2.66}, "neighbours": {"Cu1": "6 Al (2 at 2.57, 2 at 2.61 and 2 at 2.62 Å), 4 Cu (1 at 2.65, 2 at 2.69 and 1 at 2.90 Å) and 2 Ag at 2.67 Å [cuboctahedron]", "Cu2": "6 Al at 2.54 to 2.79 Å, 4 Cu (1 at 2.61, 2 at 2.69 and 1 at 2.94 Å) and 2 Ag at 2.66 Å [anticuboctahedron]", "Ag": "8 Cu (4 at 2.66 and 4 at 2.67 Å) and 4 Al at 2.77 Å [cuboctahedron]", "Al1": "8 Cu (4 at 2.57 and 4 at 2.61 Å), 2 Al at 2.73 Å and 2 Ag at 2.77 Å [cuboctahedron]", "Al2": "8 Cu (2 at 2.58, 4 at 2.62 and 2 at 2.79 Å), 2 Ag at 2.77 Å and 2 Al at 2.77 Å [anticuboctahedron]", "Al3": "8 Cu (2 at 2.54, 4 at 2.57 and 2 at 2.65 Å) and 4 Al (2 at 2.73 and 2 at 2.77 Å) [anticuboctahedron]"}, "lowest_mixture_of_other_formulas": [{"formula": "CuAl", "space_group": "C2/m", "share_of_atoms": 0.438, "formation_energy_eV_per_atom": -0.238, "structure_is_from": "the Materials Project"}, {"formula": "Cu9Al4", "space_group": "P-43m", "share_of_atoms": 0.406, "formation_energy_eV_per_atom": -0.23, "structure_is_from": "the Materials Project"}, {"formula": "Ag4Al", "space_group": "P2_13", "share_of_atoms": 0.156, "formation_energy_eV_per_atom": -0.062, "structure_is_by_analogy": true}], "energy_above_that_mixture_meV_per_atom": 45}, "structure": {"cell": {"a": 8.532, "b": 5.547, "c": 4.494}, "sites": [["Cu", "4g", 0, 0.2615, 0], ["Cu", "4k", 0.25, 0.2646, 0.3645], ["Ag", "2c", 0, 0, 0.5], ["Al", "2d", 0, 0.5, 0.5], ["Al", "2e", 0.25, 0, 0.8933], ["Al", "2f", 0.25, 0.5, 0.8789]], "relaxed_in": "r²SCAN", "before_relaxation": {"source": "a calculated one from the Alexandria database", "space_group": "Pmma", "cell": {"a": 8.628, "b": 5.638, "c": 4.529}, "sites": [["Cu", "4g", 0, 0.2626, 0], ["Cu", "4k", 0.25, 0.2664, 0.3624], ["Ag", "2c", 0, 0, 0.5], ["Al", "2d", 0, 0.5, 0.5], ["Al", "2e", 0.25, 0, 0.8925], ["Al", "2f", 0.25, 0.5, 0.8777]]}}, "notes_on_the_results": {"notes": ["No lower state came from starting with parallel spins."]}, "run_times": {"relaxation_and_ground_state": ["The learned potential PET-MAD, first guess at the structure, which DFT may not use (16 atoms): 15 s on 4 vCPUs (Intel Xeon).", "r²SCAN single point, 4 runs (16 atoms): from 10 s (150 k-points, light settings) to 34 s (48 k-points, spin-polarised) on 4 vCPUs, summing to 87 s.", "r²SCAN single point, 5 runs (16 atoms): from 7 s (144 k-points, spin-polarised, light settings) to 15 s (450 k-points) on 16 vCPUs, summing to 55 s.", "r²SCAN relaxation, 4 runs (16 atoms): from 9 s (72 k-points, 4 steps) to 26 s (200 k-points, 8 steps) on 16 vCPUs (AMD EPYC), summing to 63 s.", "r²SCAN single point with band energies (16 atoms, 224 k-points, bands at 205 k-points): 16 s on 16 vCPUs (AMD EPYC).", "Together these used 43 vCPU-minutes."]}}